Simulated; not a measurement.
{"formula": "V2O5", "space_group": "Pmmn", "property": "lattice thermal conductivity", "of": {"temperature_K": 600}, "method": {"name": "the phonons' Boltzmann equation with three-phonon, four-phonon and isotope scattering, and wave-like tunnelling between branches, on forces from r²SCAN+rVV10", "program": "The DFT code, phono3py 4.13 and FourPhonon 1.3, with our own scripts for the force constants", "known_error": "In our test of r²SCAN near 300 K on 7 crystals with such strongly damped phonons, it was typically a factor of 1.4 from the measured value, and mostly too low."}, "notes": ["The conductivity is a mean over directions, for the perfect lattice as it is at 0 K, whether or not that survives to this temperature.", "The force constants were fitted to the forces in 100 randomly displaced supercells, with Born charges found by perturbation theory with r²SCAN.", "The strongest bonds set the cubic forces' share, which says little of a loosely held atom.", "The carriers' medians are weighted by the heat that each mode carries, and that of the free path needn't be the product of the other two. These medians follow whichever modes still carry the heat, so more scattering can raise them.", "The carriers' speed along a direction is only its part that way, and the figures that name no direction are of the mean.", "Branches are counted from the lowest at each wavevector.", "The phonons' mesh has 715 wavevectors, and a listed mode's share of the heat is that of all its equivalent wavevectors together. The modes nearest Γ also stand for the longer waves that the mesh misses, so their shares, and those of the lowest frequencies, depend on the mesh. The four-phonon rates are sampled at random, so the lifetime and share of a mode that is scattered mostly that way can be far off.", "Tunnelling between branches is in the conductivity, and is left out of the shares of the heat and of the medians. Tunnelling isn't calculated again for any figure in grains, with one isotope or without four-phonon scattering.", "The grains' walls are taken to scatter every phonon.", "Wavevectors q are in the reciprocal axes of the conventional cell.", "The remaining notes are on the crystal's structure and ground state.", "A real form can lie above another if it is made at high pressure or temperature. DFT can also misrank two forms, as r²SCAN puts rutile above anatase, and hcp Co above bcc.", "In our tests on thirteen oxides of pentavalent V, the gap in r²SCAN was from 13% narrower than the measured one to 30% wider, and more often wider."], "caution": "Some of these results are doubtful; see the notes after them.", "values": {"conductivity_W_per_m_K": 3.6, "conductivity_by_axis_W_per_m_K": {"a": 5.3, "b": 3.4, "c": 2.1}, "isotopically_pure_conductivity_W_per_m_K": 3.6, "conductivity_in_100_nm_grains_W_per_m_K": 3.2, "lattice_thermal_diffusivity_mm2_per_s": 1.2, "isochoric_heat_capacity_MJ_per_m3_K": 3.01, "heat_carriers": {"median_free_path_nm": 5.0, "median_speed_km_per_s": 3.3, "median_lifetime_ps": 1.6, "percent_of_heat_capacity_that_carries_half_the_heat": 2.4}, "heat_carriers_along_the_best_direction": {"median_speed_km_per_s": 3.1, "median_lifetime_ps": 1.6, "percent_of_heat_capacity_that_carries_half_the_heat": 1.7}, "heat_carriers_along_the_worst_direction": {"median_speed_km_per_s": 2.1, "median_lifetime_ps": 1.1, "percent_of_heat_capacity_that_carries_half_the_heat": 2.0}, "frequency_below_which_heat_is_carried_cm-1": {"50%": 100, "90%": 607}, "percent_of_heat_by_frequency_cm-1": {"0 to 100": 50, "100 to 200": 25, "200 to 300": 3, "300 to 400": 7, "400 to 500": 3, "500 to 600": 2, "600 to 700": 2, "700 to 800": 4, "over 800": 5}, "percent_of_heat_by_branch": {"1": 12, "2": 17, "3": 16, "4": 7, "5": 9, "6": 5, "7 to 42": 34}, "modes_that_carry_the_most_heat": [{"branch": 2, "at": "q = (1/13, 0, 0)", "equivalent_wavevectors": 2, "frequency_cm-1": 27, "speed_km_per_s": 4.0, "lifetime_ps": 41, "percent_of_heat": 2.9}, {"branch": 3, "at": "q = (1/13, 0, 1/11)", "equivalent_wavevectors": 4, "frequency_cm-1": 69, "speed_km_per_s": 7.6, "lifetime_ps": 6.2, "percent_of_heat": 2.7}, {"branch": 3, "at": "q = (0, 1/5, 0)", "equivalent_wavevectors": 2, "frequency_cm-1": 46, "speed_km_per_s": 7.5, "lifetime_ps": 13, "percent_of_heat": 2.5}, {"branch": 3, "at": "q = (1/13, 0, 0)", "equivalent_wavevectors": 2, "frequency_cm-1": 63, "speed_km_per_s": 8.2, "lifetime_ps": 7.7, "percent_of_heat": 2.4}, {"branch": 1, "at": "q = (0, 1/5, 0)", "equivalent_wavevectors": 2, "frequency_cm-1": 21, "speed_km_per_s": 3.4, "lifetime_ps": 53, "percent_of_heat": 2.1}, {"branch": 3, "at": "q = (0, 1/5, 1/11)", "equivalent_wavevectors": 4, "frequency_cm-1": 56, "speed_km_per_s": 5.9, "lifetime_ps": 6.3, "percent_of_heat": 1.6}, {"branch": 5, "at": "q = (1/13, 1/5, 1/11)", "equivalent_wavevectors": 8, "frequency_cm-1": 84, "speed_km_per_s": 5.5, "lifetime_ps": 3.5, "percent_of_heat": 1.3}, {"branch": 2, "at": "q = (0, 1/5, 1/11)", "equivalent_wavevectors": 4, "frequency_cm-1": 31, "speed_km_per_s": 3.3, "lifetime_ps": 15, "percent_of_heat": 1.2}], "heat_capacity_weighted_anharmonic_linewidth_percent_of_frequency": 5.5, "cubic_forces_at_classical_thermal_displacements_percent_of_harmonic": 22, "four_phonon_percent_of_heat_carrying_phonons_scattering": 22, "tunnelling_percent_of_conductivity": 17}, "structure": {"origin_choice": 2, "cell": {"a": 3.535, "b": 11.564, "c": 4.222}, "sites": [["V", "4e", 0.25, 0.1018, 0.1118], ["O", "2a", 0.25, 0.25, 1.0064], ["O", "4e", 0.25, 0.1032, 0.4852], ["O", "4e", 0.25, 0.5687, 0.9962]], "relaxed_in": "r²SCAN+rVV10", "starting_structure": "a measured one from the Crystallography Open Database"}, "ground_state": {"method": "r²SCAN+rVV10", "program": "dft", "energy_above_hull_meV_per_atom": 13, "magnetic_order": "none"}, "notes_on_the_results": {"notes": ["The conductivity would be 33% higher without four-phonon scattering, and 1% lower in the relaxation-time approximation.", "Our own correction for the longest sound waves, which phono3py's mesh samples poorly, gives 8% of the conductivity.", "At 600 K its phonons are strongly damped. Heat then also shifts their frequencies, which is left out, and can change the value by a third or more.", "A separate calculation of its harmonic spectrum, by frozen waves, found no imaginary mode at its own wavevectors.", "The remaining notes are on the crystal's structure and ground state.", "The crystal lies 13 meV per atom above another structure of this formula, one from our own calculations in space group P4/n."]}, "run_times": {"this_property": ["Drawing of randomly displaced supercells: 2 s on 4 vCPUs (AMD EPYC).", "r²SCAN+rVV10 single point, 78 runs: from 6 s (70 atoms, 4 k-points) to 16 s (70 atoms, 2×2×2 k-mesh) on 16 vCPUs (AMD EPYC), summing to 13 min.", "r²SCAN+rVV10 single point, 26 runs: from 11 s (42 atoms, 4 k-points) to 24 s (56 atoms, 4 k-points) on 4 vCPUs (AMD EPYC), summing to 7.1 min.", "r²SCAN DFPT permittivity and Born charges with their ground state (14 atoms, 100 k-points, further k-points of its own for the field's response): 11 s on 16 vCPUs (AMD EPYC).", "phono3py and FourPhonon, phonon Boltzmann transport with three-phonon scattering and randomly sampled four-phonon processes, after a fit of force constants to given forces (14 atoms, 715 three-phonon q-points): 4.7 min on 16 vCPUs (AMD EPYC).", "Together these used 5.2 vCPU-hours."]}}